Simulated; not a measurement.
{"formula": "CaSnO3", "space_group": "Cmcm", "property": "surface energy and band edges", "of": {"face": "(0 0 1)", "terminations": ["O, with Sn at 0.42 Å beneath it as cut", "CaO, with O at 1.46 Å beneath it as cut"]}, "method": {"name": "r²SCAN on a slab, with HSE06 for the band edges that are marked so", "program": "dft", "known_error": "In our tests on ten faces, ionisation energies were on average 0.4 eV off in HSE06 and 0.8 in r²SCAN, and up to 1.1 and 1.7 too low (MgO), and seven faces' affinities 0.3 and 0.4 eV off on average, and up to 0.9 and 1.2; the surface energy is untested."}, "notes": ["The band edges are the crystal's own, and leave out the face's states in the gap, which either side may hold.", "The cut breaks 18.6 Ca–O (2.51 to 2.58 Å) and 6.2 Sn–O (2.05 Å) bonds per nm², for the two new faces together.", "The slab's two sides differ, so its energy and stress are their means, and any pair of numbers is in the order of the terminations.", "The slab is bare and stoichiometric. A learned potential (PET-OMat) chose its cut and starting positions, from which r²SCAN relaxed it, with its middle held. A reconstruction may have been missed.", "The values leave out spin–orbit coupling.", "The remaining notes are on the crystal's structure and ground state.", "The gap in r²SCAN is typically 20 to 30% too narrow, by our tests."], "structure": {"cell": {"a": 3.124, "b": 10.351, "c": 7.534}, "sites": [["Ca", "4c", 0, 0.2571, 0.25], ["Sn", "4a", 0, 0, 0], ["O", "4c", 0, 0.9218, 0.25], ["O", "8f", 0, 0.3699, 0.5558]], "relaxed_in": "r²SCAN", "starting_structure": "a calculated one from the Open Quantum Materials Database", "slab": {"atoms": 30, "thickness_A": 22.6, "surface_cell": {"a": 3.12, "b": 5.41, "gamma": 73.2}}}, "values": {"mean_surface_energy_J_per_m2": 1.42, "ionisation_energy_eV": [7.72, 5.47], "electron_affinity_eV": [4.39, 2.14], "ionisation_energy_hse06_eV": [8.48, 6.23], "electron_affinity_hse06_eV": [4.15, 1.91], "filled_surface_states_above_valence_top_eV": 0.5, "empty_surface_states_below_conduction_bottom_eV": 0.13, "mean_tensile_surface_stress_averaged_over_directions_N_per_m": -0.5, "outer_atoms_move_out_from_slab_middle_A": [{"O": 0.22}, {"Ca": -0.3, "O": -0.07}]}, "measured": ["Measured on CaSnO3 (Pnma): ionisation energy 8.207 eV (film, 17 nm, in situ UPS).", "Measured on CaSnO3 (Pnma): ionisation energy 8.305 eV (film, 12 nm, in situ UPS)."], "ground_state": {"method": "r²SCAN", "program": "dft", "energy_above_hull_meV_per_atom": 33, "magnetic_order": "none"}, "notes_on_the_results": {"notes": ["The remaining notes are on the crystal's structure and ground state.", "The crystal lies 33 meV per atom above another structure of this formula, a measured one (COD 9015404) in space group Pnma."]}, "run_times": {"this_property": ["The learned potential PET-OMat, first guess at the structure, which DFT may not use (10 atoms): 11 s on 4 vCPUs (Intel Xeon).", "The learned potential PET-OMat, screening and relaxations of candidate slabs, 3 runs (at most 128 atoms): from 67 s (1 face) to 4.8 min (13 faces) on 16 vCPUs, summing to 7.7 min.", "r²SCAN relaxation in a fixed cell, 6 runs (cell with vacuum): from 9 s (20 atoms, 18 k-points, 5 steps) to 42 s (80 atoms, 9 k-points, 4 steps) on 16 vCPUs, summing to 2.4 min.", "r²SCAN single point, 4 runs (cell with vacuum): from 12 s (40 atoms, 14 k-points) to 44 s (60 atoms, 14 k-points) on 16 vCPUs, summing to 94 s.", "r²SCAN single point, 9 runs: from 8 s (10 atoms, 99 k-points) to 55 s (30 atoms, 28 k-points, cell with vacuum) on 4 vCPUs (AMD EPYC), summing to 3.6 min.", "r²SCAN single point with band energies, 3 runs (cell with vacuum): from 36 s (30 atoms, 28 k-points, bands at 47 k-points) to 86 s (80 atoms, 9 k-points, bands at 16 k-points) on 16 vCPUs, summing to 2.8 min.", "r²SCAN single point with band energies, 2 runs (10 atoms, bands at 1 k-point): 6 s (48 k-points) and 7 s (81 k-points) on 4 vCPUs (AMD EPYC).", "HSE06 single point with band energies (10 atoms, 48 k-points, bands at 2 k-points): 10 s on 16 vCPUs (AMD EPYC).", "HSE06 single point, 3 runs (cell with vacuum): from 28 s (20 atoms, 16 k-points) to 48 s (50 atoms, 4 k-points) on 16 vCPUs, summing to 1.7 min.", "Together these used 4.6 vCPU-hours.", "These runs were for 3 cuts of its faces together."]}}